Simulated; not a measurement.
{"formula": "MgCd4Se5", "space_group": "I-4", "property": "point defect", "of": {"defect": "Se vacancy", "site": ["Se", "2c", 0, 0.5, 0.25]}, "method": {"name": "HSE06 supercell at one k-point, with the atoms held where r²SCAN+rVV10 left them after a search in PBEsol, and corrected for its size", "program": "VASP 6.6.1, with our DFT code for the band gap and the permittivities, and pydefect 0.10.1 for the correction", "known_error": "Seven anion vacancies' levels were 0.5 eV from measured ones on average."}, "notes": ["The remaining notes are on the crystal's structure and ground state.", "The gap in r²SCAN+rVV10 is typically 20 to 30% too narrow, by our tests."], "caution": "Some of these results are doubtful; see the notes after them.", "structure": {"cell": {"a": 9.589, "c": 6.065}, "sites": [["Mg", "2a", 0, 0, 0], ["Cd", "8g", 0.1003, 0.2984, 0.5008], ["Se", "2c", 0, 0.5, 0.25], ["Se", "8g", 0.0973, 0.8044, 0.757]], "relaxed_in": "r²SCAN+rVV10", "starting_structure": "a calculated one, made by putting other elements into a structure from the Materials Project or the Crystallography Open Database and relaxing it with the learned potential PET-OMat"}, "values": {"host_band_gap_eV": 1.94, "stable_charges": [2, 0], "further_charges_may_be_stable": true, "transition_levels": [{"charges": "+2/0", "above_valence_band_eV": 1.31, "below_conduction_band_eV": 0.63}]}, "ground_state": {"method": "r²SCAN+rVV10", "program": "our DFT code", "energy_above_hull_meV_per_atom": 6, "magnetic_order": "none"}, "notes_on_the_results": {"notes": ["Charges from +2 to 0 were calculated, in a supercell of 50 atoms whose images lie 9.6 Å apart. There, at one mean-value k-point, away from Γ, VASP relaxed eight defect structures with PBEsol, and then, with r²SCAN+rVV10, the best at each charge that the defect held. A relaxation stops, often at its first step in the second functional, once it is predicted to gain under 4 meV more in the first or 8 meV in the second, and that gain is counted. One that runs out of steps may have up to 50 meV left. The size correction (after Kumagai and Oba) uses a static permittivity of 9.0. Of two sites it is on the one that is lowest at a charge of +2, by 0.19 eV in PBEsol. Its other charges were started only there, and on another site its levels may differ.", "VASP then ran HSE06 on three of the defect's structures and on the perfect cell, with the atoms held. Those are the states that were stable in r²SCAN or might become so, and the hybrid hasn't tested any other charge. The valence-band top is the perfect cell's highest level, moved by r²SCAN's step from its k-point to the true top, and the gap of 1.9 eV is HSE06's by our DFT code.", "As the Fermi level rises through the gap, the defect's charge goes from +2 to 0. (+2/0) lies 1.31 eV above the valence-band top and 0.63 eV below the conduction-band bottom. It takes more than one electron at once (negative U), and there the charge +1 lies 0.44 eV higher. No negative state was found to be stable in the gap.", "Counting from the valence-band top, the study from r²SCAN+rVV10's energies, in the same gap, has (+2/0) at 1.08 eV.", "At a charge of +2, its 4 nearest Cd (at first 2.64 Å away) move about 0.65 Å outwards. At a charge of 0, its 4 nearest Cd (at first 2.64 Å away) move by up to 0.1 Å outwards and 0.8 Å inwards.", "No run was made at a negative charge, since the search stops where PBEsol shows no level of the defect's own for more electrons, so such a state isn't ruled out."]}, "run_times": {"this_property": ["Our DFT code, r²SCAN single point, 2 runs (10 atoms): 7 s (32 k-points) and 14 s (160 k-points) on 4 vCPUs (AMD EPYC).", "Our DFT code, r²SCAN single point with band energies, 2 runs (10 atoms, 32 k-points): 7 s (bands at 3 k-points) and 23 s (bands at 45 k-points) on 4 vCPUs (AMD EPYC).", "Our DFT code, HSE06 single point (10 atoms, 45 k-points): 44 s on 16 vCPUs (Intel Xeon).", "Our DFT code, r²SCAN single point with band energies (10 atoms, 81 k-points, bands at 4 k-points): 11 s on 4 vCPUs (AMD EPYC).", "Our DFT code, r²SCAN DFPT Γ-point phonons, permittivity and Born charges with their ground state (10 atoms, 48 k-points, 192-point k-mesh for the density and further k-points of its own for the field's response): 6.6 min on 4 vCPUs (Intel Xeon Platinum 8488C).", "pydefect, finite-size charge corrections, 9 runs: 2 to 3 s each on 4 vCPUs, summing to 19 s.", "Its runs, timed or not, include those on the perfect crystal, and the semilocal search for the defect's structures."]}}